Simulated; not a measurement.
{"formula": "Sr2Ir3In5", "space_group": "Cmc2_1", "property": "relaxed structure and formation energy", "method": {"name": "r²SCAN", "program": "our DFT code", "known_error": "On alloys and other crystals with few anions or none in our tests, it missed measured formation enthalpies by 0.05 eV per atom and volumes by 1.5% on average. Its competing phases and elements may have used any of our builds. Put on one zero, their energies agreed within 0.13 meV per atom in nine of ten, but about one magnetic run in fifty ended in another state."}, "notes": ["A learned potential took the relaxation's first steps, and DFT finished it. No distortion of lower symmetry was looked for, except any that an order of spins or orbitals brings, so the crystal may be unstable against one.", "The values with spin–orbit coupling rest on a further run, with no atom moved. All the others leave it out. In our tests on six compounds, our DFT code and VASP differed by 0.01 eV per atom on average in the coupling's effect on the formation energy.", "The hull is built from a list of measured and predicted phases of these elements, in the same method. Most of those were relaxed by a learned potential and then loosely by DFT, which in a few left the potential's cell as it was.", "In our tests the cohesive energies of 22 transition metals missed by 0.4 eV per atom on average, and a compound carries its elements' errors in proportion.", "The states at the Fermi level are averaged over about 0.1 eV.", "A label such as Sr1 counts that element's sites, in the structure's order.", "The formation energy is relative to fcc Sr (ferromagnetic in r²SCAN, unlike the real metal; the moments lower that metal by about 8 meV per Sr atom), fcc Ir and tetragonal In.", "Our list of phases has no other structure of this formula, so none was compared."], "values": {"formation_energy_eV_per_atom": -0.404, "energy_above_hull_meV_per_atom": 60, "cohesive_energy_eV_per_atom": 4.1, "band_gap_eV": 0.0, "states_at_fermi_level_per_eV_per_atom": 0.47, "unenhanced_sommerfeld_coefficient_mJ_per_K2_per_mol_of_atoms": 1.11, "density_g_per_cm3": 9.74, "volume_Å3_per_atom": 22.61, "magnetic_order": "none", "formation_energy_with_spin_orbit_eV_per_atom": -0.39, "band_gap_with_spin_orbit_eV": 0.0, "states_at_fermi_level_with_spin_orbit_per_eV_per_atom": 0.5, "dimensions_of_bonding": 3, "is_polar": true, "nearest_neighbours_Å": {"Ir–In": 2.69, "Sr–Ir": 2.93}, "neighbours": {"Sr1": "5 Ir (1 at 2.93, 2 at 3.18 and 2 at 3.42 Å) and 8 In at 3.31 to 3.54 Å", "Sr2": "4 Ir (2 at 3.17 and 2 at 3.46 Å) and 10 In at 3.30 to 3.68 Å", "Ir1": "6 In at 2.74 to 3.10 Å and 3 Sr (1 at 2.93 and 2 at 3.17 Å)", "Ir2": "7 In (4 at 2.75 and 3 at 2.80 Å) and 2 Sr at 3.46 Å", "Ir3": "5 In at 2.69 to 2.85 Å and 4 Sr (2 at 3.18 and 2 at 3.42 Å)", "In1": "3 Ir (2 at 2.69 and 1 at 2.77 Å), 5 In (1 at 3.19, 2 at 3.36 and 2 at 3.57 Å) and 4 Sr (2 at 3.36, 1 at 3.38 and 1 at 3.41 Å)", "In2": "4 Ir (1 at 2.74 and 3 at 2.80 Å), 5 In (1 at 3.01, 2 at 3.22 and 2 at 3.34 Å) and 3 Sr (2 at 3.33 and 1 at 3.50 Å)", "In3": "3 Ir at 2.75 Å, 4 In (1 at 3.01, 1 at 3.19 and 2 at 3.22 Å) and 3 Sr (2 at 3.30 and 1 at 3.42 Å)", "In4": "4 Ir (1 at 2.75, 1 at 2.83 and 2 at 3.10 Å), 5 In (1 at 3.32, 2 at 3.34 and 2 at 3.57 Å) and 3 Sr (2 at 3.54 and 1 at 3.68 Å)", "In5": "4 Ir (2 at 2.81, 1 at 2.84 and 1 at 2.85 Å), 5 Sr (2 at 3.31, 1 at 3.36 and 2 at 3.42 Å) and 3 In (1 at 3.32 and 2 at 3.36 Å)"}, "shortest_distances_of_other_pairs_Å": {"Sr–Sr": 3.96}, "lowest_mixture_of_other_formulas": [{"formula": "SrIrIn2", "space_group": "Cmcm", "share_of_atoms": 0.6, "formation_energy_eV_per_atom": -0.525, "structure_is_from": "the Materials Project"}, {"formula": "SrIr2In2", "space_group": "I4/mmm", "share_of_atoms": 0.25, "formation_energy_eV_per_atom": -0.427, "structure_is_from": "OQMD"}, {"formula": "IrIn2", "space_group": "Fm-3m", "share_of_atoms": 0.15, "formation_energy_eV_per_atom": -0.282, "structure_is_from": "Alexandria"}], "energy_above_that_mixture_meV_per_atom": 60}, "structure": {"cell": {"a": 4.545, "b": 26.718, "c": 7.447}, "sites": [["Sr", "4a", 0, 0.0253, 0], ["Sr", "4a", 0, 0.3261, 0.0621], ["Ir", "4a", 0, 0.1095, 0.7489], ["Ir", "4a", 0, 0.2716, 0.5722], ["Ir", "4a", 0, 0.4505, 0.7861], ["In", "4a", 0, 0.0966, 0.3796], ["In", "4a", 0, 0.2068, 0.8678], ["In", "4a", 0, 0.2123, 0.271], ["In", "4a", 0, 0.3736, 0.5256], ["In", "4a", 0, 0.4484, 0.1693]], "relaxed_in": "r²SCAN", "before_relaxation": {"source": "a calculated one from the Alexandria database", "space_group": "Cmc2_1", "cell": {"a": 4.576, "b": 26.979, "c": 7.487}, "sites": [["Sr", "4a", 0, 0.025, 0], ["Sr", "4a", 0, 0.326, 0.0621], ["Ir", "4a", 0, 0.1099, 0.7487], ["Ir", "4a", 0, 0.2714, 0.5714], ["Ir", "4a", 0, 0.4511, 0.7857], ["In", "4a", 0, 0.0969, 0.3781], ["In", "4a", 0, 0.2069, 0.8665], ["In", "4a", 0, 0.2118, 0.27], ["In", "4a", 0, 0.3736, 0.5263], ["In", "4a", 0, 0.4482, 0.1701]]}}, "notes_on_the_results": {"notes": ["No lower state came from starting with parallel or opposed spins."]}, "run_times": {"relaxation_and_ground_state": ["The learned potential PET-MAD, first guess at the structure, which DFT may not use (20 atoms): 12 s on 4 vCPUs (AMD EPYC).", "Our DFT code, r²SCAN single point, 2 runs (20 atoms): 22 s (80 k-points, light settings) and 31 s (20 k-points, spin-polarised) on 4 vCPUs (AMD EPYC).", "Our DFT code, r²SCAN single point, 10 runs (20 atoms): from 24 s (80 k-points, spin-polarised, light settings) to 57 s (288 k-points) on 16 vCPUs (Intel Xeon), summing to 6.1 min.", "Our DFT code, r²SCAN relaxation (20 atoms, 135 k-points, 5 steps): 34 s on 16 vCPUs (Intel Xeon).", "Our DFT code, r²SCAN single point with band energies (20 atoms, 120 k-points, bands at 118 k-points): 1.9 min on 16 vCPUs (Intel Xeon).", "Our DFT code, r²SCAN single point with density of states (20 atoms, 80 k-points, 640-point k-mesh for the density of states): 71 s on 16 vCPUs (Intel Xeon).", "Our DFT code, r²SCAN+SOC single point with density of states (20 atoms, 80 k-points, 640-point k-mesh for the density of states): 8.4 min on 16 vCPUs (AMD EPYC).", "Together these used 4.9 vCPU-hours."]}}